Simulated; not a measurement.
{"formula": "YRu2RhGa4", "space_group": "R-3m", "property": "optical response and colour of a metal", "method": {"name": "r²SCAN", "program": "dft", "known_error": "In our tests on 21 metals, its reflectance near 633 nm missed the measured one by 4 percentage points in the median, but by 19 to 28 in copper, TiN and AuAl₂, and in an earlier test by 38 in VN."}, "notes": ["The spectrum is that of independent particles, without local fields or spin–orbit coupling. The free electrons' damping isn't calculated, but taken as 0.1 eV. The transitions between bands are smeared by 0.1 eV, and their lifetimes, which would smooth peaks and dips, are left out.", "A reflectance is a flat surface's at normal incidence, and the colour is that of its mirror reflection in daylight. They and ε are means over polarisations. The film is free-standing and has that mean ε, and the sunlight is AM1.5G. The sphere is far smaller than the wavelength, and a value for a range is a mean over photon energy.", "The lowest plasmon is taken as the first energy at which ε₁ rises through zero with an ε₂ under 2, or under 5 if that zero is sharp. The strongest peak of energy loss can lie far higher. Over 8 eV ε₁ often grazes zero, so the plasmon can be many eV wide, and another zero could have counted. Its energy hasn't been tested against measurement."], "values": {"unscreened_plasma_energy_of_free_electrons_eV": 3.91, "least_unscreened_plasma_energy_over_polarisations_eV": 1.7, "polarisation_of_plasmon_and_onset": "across c", "lowest_plasmon_eV": 17.81, "interband_onset_eV": null, "reflectance_percent": {"450 nm": 47, "550 nm": 53, "633 nm": 53, "650 nm": 53}, "permittivity_at_633_nm": {"ε1": 1.4, "ε2": 21}, "interband_ε2": {"0.5 eV": 29, "0.75 eV": 36, "1 eV": 28, "1.25 eV": 26, "1.5 eV": 24, "2 eV": 21, "3 eV": 14, "5 eV": 7.3}, "colour_CIELAB": {"L*": 78, "a*": -1, "b*": 5, "C*": 5}, "sunlight_absorbed_by_an_opaque_piece_percent": 44, "daylight_through_a_10_nm_film_percent": 24, "width_of_hyperbolic_range_eV": 0.07, "absorption_of_a_small_sphere_in_water_um2_per_um3": {"400 to 700 nm": 16, "700 to 1350 nm": 5.1}, "mean_interband_ε2_from_800_to_2500_nm": 29}, "structure": {"cell": {"a": 4.208, "c": 25.311}, "sites": [["Y", "3a", 0, 0, 0], ["Ru", "6c", 0, 0, 0.2385], ["Rh", "3b", 0, 0, 0.5], ["Ga", "6c", 0, 0, 0.1315], ["Ga", "6c", 0, 0, 0.401]], "relaxed_in": "r²SCAN", "starting_structure": "a calculated one from the Alexandria database"}, "ground_state": {"method": "r²SCAN", "program": "dft", "energy_above_hull_meV_per_atom": 75, "magnetic_order": "none"}, "notes_on_the_results": {"notes": ["The free electrons' plasma energy is 3.91 eV (4.6 across c and 1.7 along c). The plasmon is given for light polarised across c, where the crystal conducts best. That polarisation's ε₁ first rises through zero at 1.78 eV, but with an ε₂ of 19 that is too damped to count as a plasmon. The lowest zero that is sharp, or has little loss, is the plasmon at 17.81 eV.", "Up to 8 eV, the mean ε₂ of the transitions between bands has local peaks of 38 at 0.7 eV and 9.4 at 7.2 eV. For light polarised across c, the ε₂ of the transitions between bands is already over 1 at 0.3 eV, the lowest energy that is looked at, so no onset is given. A clear window, in which it stays under 1 just above the plasmon, is looked for only where the plasmon lies under 5 eV.", "At 633 nm, depending on the polarisation, it reflects 52% across c and 56% along c, a contrast of 4 points.", "The absorption of a small sphere of it in water has no strong, clear peak between 0.5 and 5 eV, but rises to 46 μm² per μm³ by 5 eV. The sphere's plasmon needs ε₁ near −3.5 and a small ε₂.", "From 0.39 eV to 0.46 eV the crystal is hyperbolic: ε₁ is negative for one polarisation and positive for another, and in both larger in size than ε₂. The loss matters least at 0.42 eV, where ε is −75 + 61i across c and 23 + 19i along c. Its lower end is set by the positive ε₁, and just beyond it ε is 20 + 21i along c. Its upper end is set by the negative ε₁, and just beyond it ε is −53 + 54i across c."]}, "run_times": {"this_property": ["r²SCAN single point with independent-particle optics (8 atoms, 500 k-points, 117 bands, k·p interpolation between the k-points): 62 s on 4 vCPUs (AMD EPYC)."]}}